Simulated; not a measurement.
{"material": "Lu₃Si₅ on 4H-SiC(0001)", "family": "contacts to silicon carbide", "design": {"semiconductor": "4H-SiC", "face": "(0001)", "contact": "Lu3Si5"}, "name": "Lu₃Si₅ on 4H-SiC(0001)", "semiconductor": "4H-SiC", "semiconductor_face": "(0001)", "contact": "Lu3Si5", "contact_structure": "AlB₂ type with ordered vacancies", "contact_space_group": "P-62m", "spin": "none, so any magnetic order is left out", "terminating_element": null, "segregated_element": null, "method": "Periodic cells of alternating semiconductor and contact, each with two interfaces and its own orientation of the contact, which takes the strain. The learned potential PET-MAD chose each cell's endings and arrangement. Our DFT code then relaxed all but the semiconductor's middle in r²SCAN (PAW, 480 eV). A barrier joins r²SCAN's Fermi level to the bulk's HSE06 band edges through the electrostatic potential in that middle, with spin–orbit coupling in the valence edge. It is the named face's, and the interface energy is the mean of that face's and the opposite one's. The interface energy is against the bulk semiconductor and the strained contact, whose strain energy is the learned potential's, at the chemical potentials given, and against the pure element for any added atoms. A relaxation has settled once its forces are under 0.12 eV/Å and the next step promises under 0.03 eV, or once they are under 0.35 eV/Å and two steps have gained under 0.03 eV.", "check_against_measurements": {"summary": "This method failed its comparison with measurements on such contacts. Against 8 published barriers of cleanly laid or reacted contacts on bare 6H-SiC, it was 0.39 eV off (root mean square), and 0.18 eV too high on average. Seven more, on oxygen-covered 3C-SiC, were 0.71 eV too low. Over all 15, the difference between two contacts was 0.51 eV off, which is worse than the 0.41 eV of predicting none, and had the right sign in only 12 of 23 pairs that differ by 0.2 eV or more. Most compounds, and interface energies, are unchecked. The calculated gaps are 0.11 to 0.14 eV under the measured ones in Hara's thesis (Kyoto University). So these values are this method's, and aren't known to be a real contact's.", "properties": {}}, "known_limit": "Where our DFT code holds a lanthanide's 4f shell in the core, it uses pslibrary's PAW files with an added f projector. That projector was set by agreement with VASP, so a repeat in VASP isn't wholly independent.", "notes": ["with one cell, the barrier is that of the arrangement found, and another search could give a different one", "on this polar face the barrier is rough, as the potential's slope in the semiconductor's middle is followed in a straight line to the face", "the 4f electrons of Lu are held in the core, as for a trivalent atom", "every interface is clean and at 0 K; the search lets the outer 3 to 4 Å of each crystal mix, which for a reactive metal can take up most or all of the contact, as that may be only 11 Å thick", "the search is short and can miss the lowest arrangement, and the barriers have no image lowering or band bending", "the k-mesh is shifted to leave out the zone's centre, so states at a band's very edge aren't sampled; a negative barrier means that the Fermi level lies in the band, and its size is rough", "VASP supplied the band edges' small steps from the k-mesh to the true extrema, and the spin–orbit shift", "the search could add or remove outer atoms, so the element that meets the contact needn't be the one that usually ends this face"], "electron_barrier_eV": 1.2, "hole_barrier_eV": 1.94, "hse06_band_gap_eV": 3.14, "interface_energy_J_per_m2": 1.31, "values_are": "means over the cells", "cells_without_a_result": 0, "barrier_standard_error_eV": 0.27, "barrier_standard_error_is": "from the 0.27 eV by which such a contact's cells usually scatter", "chemical_potentials_against_the_elements_eV": {"Si": -0.36, "C": -0.36, "Lu": -1.15}, "cells": [{"contact_face": "(0001)", "contact_strains_percent": [-4.6, -4.6], "area_angstrom2": 32.8, "formula": "C36Lu12Si55", "electron_barrier_eV": 1.2, "hole_barrier_eV": 1.94, "interface_energy_J_per_m2": 1.31, "rough_electron_barrier_at_the_opposite_face_eV": 1.81, "k_mesh": [6, 6, 1], "largest_force_eV_per_angstrom": 0.062, "relaxation_settled": true, "thickest_mixed_layer_angstrom": 0.0, "contact_atoms": 31, "contact_atoms_over_3.6_angstrom_from_the_semiconductors": 24, "structure_from_the_learned_potential": {"lattice_angstrom": [[6.152, 0.0, 0.0], [-3.076, 5.327, 0.0], [-0.426, 1.844, 39.541]], "species": ["Si", "Si", "Si", "Si", "Si", "Lu", "Lu", "Lu", "C", "C", "C", "C", "Si", "Si", "Si", "Si", "C", "C", "C", "C", "Si", "Si", "Si", "Si", "C", "C", "C", "C", "Si", "Si", "Si", "Si", "C", "C", "C", "C", "Si", "Si", "Si", "Si", "C", "C", "C", "C", "Si", "Si", "Si", "Si", "C", "C", "C", "C", "Si", "Si", "Si", "Si", "C", "C", "C", "C", "Si", "Si", "Si", "Si", "C", "C", "C", "C", "Si", "Si", "Si", "Si", "C", "C", "C", "C", "Si", "Si", "Si", "Si", "Si", "Si", "Si", "Si", "Lu", "Lu", "Lu", "Si", "Si", "Si", "Si", "Si", "Lu", "Lu", "Lu", "Si", "Si", "Si", "Si", "Si", "Lu", "Lu", "Lu"], "cartesian_positions_angstrom": [[1.524, 2.671, -14.467], [-1.55, 4.451, -14.407], [-0.794, 2.208, -14.354], [2.278, 4.912, -14.356], [3.093, 0.903, -14.352], [0.787, 0.916, -12.36], [0.372, 4.19, -12.36], [3.416, 2.92, -12.353], [1.534, 2.663, -10.51], [-1.525, 2.67, -10.386], [3.072, 5.308, -10.385], [3.06, 0.008, -10.381], [3.075, 1.753, -9.767], [-0.021, 1.784, -9.765], [1.553, 4.448, -9.766], [-1.54, 4.439, -9.759], [0.008, 1.773, -7.878], [3.071, 1.782, -7.879], [1.533, 4.429, -7.879], [-1.539, 4.437, -7.866], [4.613, 0.886, -7.252], [1.54, 0.883, -7.241], [3.077, 3.552, -7.24], [-0.003, 3.549, -7.241], [-0.0, 3.55, -5.347], [1.538, 0.888, -5.347], [3.074, 3.552, -5.346], [4.613, 0.888, -5.354], [1.537, 4.439, -4.724], [3.076, 1.776, -4.724], [-1.538, 4.439, -4.724], [-0.0, 1.775, -4.724], [1.538, 4.44, -2.836], [3.076, 1.776, -2.836], [-1.538, 4.44, -2.836], [0.0, 1.776, -2.836], [0.0, 0.0, -2.205], [-1.538, 2.664, -2.205], [3.076, 0.0, -2.205], [1.538, 2.664, -2.205], [0.0, 0.0, -0.312], [-1.538, 2.664, -0.312], [3.076, 0.0, -0.312], [1.538, 2.664, -0.312], [1.538, 4.44, 0.312], [3.076, 1.776, 0.312], [-1.538, 4.44, 0.312], [0.0, 1.776, 0.312], [1.538, 4.44, 2.199], [3.076, 1.776, 2.199], [-1.538, 4.44, 2.199], [0.0, 1.776, 2.199], [0.0, 3.552, 2.83], [1.538, 0.888, 2.83], [3.076, 3.552, 2.83], [4.614, 0.888, 2.83], [0.002, 3.551, 4.726], [1.54, 0.888, 4.73], [3.076, 3.555, 4.729], [4.613, 0.89, 4.726], [1.535, 4.443, 5.347], [3.077, 1.78, 5.349], [-1.534, 4.437, 5.35], [0.001, 1.774, 5.346], [0.003, 1.765, 7.238], [1.527, 4.448, 7.241], [3.075, 1.792, 7.243], [-1.529, 4.431, 7.249], [3.08, 5.314, 7.858], [1.528, 2.671, 7.861], [3.07, 0.025, 7.871], [-1.525, 2.651, 7.88], [3.093, 5.282, 9.752], [1.511, 2.693, 9.757], [3.06, 0.07, 9.78], [-1.497, 2.63, 9.803], [1.508, 4.479, 10.37], [-1.502, 4.417, 10.38], [0.049, 1.706, 10.418], [3.052, 1.864, 10.432], [1.374, 4.641, 12.7], [-1.292, 4.296, 12.713], [0.512, 1.073, 12.736], [2.753, 2.608, 12.768], [0.206, 2.814, 14.833], [3.046, 0.8, 14.837], [3.099, 4.602, 14.893], [1.102, 4.52, 16.913], [4.93, 1.426, 16.855], [1.087, 0.977, 16.897], [2.634, 2.73, 16.906], [-1.203, 4.085, 16.919], [3.086, 0.853, 18.956], [0.198, 2.738, 18.957], [3.083, 4.63, 18.963], [1.096, 4.513, 21.023], [4.942, 1.404, 21.022], [1.099, 0.966, 21.02], [2.642, 2.742, 21.026], [-1.21, 4.072, 21.029], [3.086, 0.864, 23.082], [0.193, 2.736, 23.082], [3.093, 4.624, 23.081]]}, "structure_relaxed_in_r2scan": {"lattice_angstrom": [[6.152, 0.0, 0.0], [-3.076, 5.327, 0.0], [-0.431, 1.843, 39.646]], "species": ["Si", "Si", "Si", "Si", "Si", "Lu", "Lu", "Lu", "C", "C", "C", "C", "Si", "Si", "Si", "Si", "C", "C", "C", "C", "Si", "Si", "Si", "Si", "C", "C", "C", "C", "Si", "Si", "Si", "Si", "C", "C", "C", "C", "Si", "Si", "Si", "Si", "C", "C", "C", "C", "Si", "Si", "Si", "Si", "C", "C", "C", "C", "Si", "Si", "Si", "Si", "C", "C", "C", "C", "Si", "Si", "Si", "Si", "C", "C", "C", "C", "Si", "Si", "Si", "Si", "C", "C", "C", "C", "Si", "Si", "Si", "Si", "Si", "Si", "Si", "Si", "Lu", "Lu", "Lu", "Si", "Si", "Si", "Si", "Si", "Lu", "Lu", "Lu", "Si", "Si", "Si", "Si", "Si", "Lu", "Lu", "Lu"], "cartesian_positions_angstrom": [[1.527, 2.677, -14.445], [-1.55, 4.449, -14.39], [-0.785, 2.211, -14.364], [2.28, 4.914, -14.367], [3.086, 0.902, -14.368], [0.846, 0.914, -12.331], [0.339, 4.143, -12.335], [3.394, 2.976, -12.32], [1.536, 2.664, -10.52], [-1.513, 2.678, -10.383], [3.076, 5.296, -10.384], [3.05, 0.014, -10.379], [3.082, 1.758, -9.774], [-0.019, 1.778, -9.773], [1.548, 4.453, -9.774], [-1.538, 4.44, -9.747], [0.011, 1.774, -7.878], [3.071, 1.786, -7.878], [1.531, 4.43, -7.878], [-1.539, 4.439, -7.85], [4.613, 0.887, -7.259], [1.541, 0.885, -7.242], [3.076, 3.555, -7.241], [-0.004, 3.55, -7.242], [0.001, 3.549, -5.345], [1.539, 0.889, -5.344], [3.074, 3.551, -5.344], [4.614, 0.887, -5.356], [1.537, 4.439, -4.728], [3.076, 1.776, -4.728], [-1.538, 4.439, -4.728], [0.0, 1.775, -4.728], [1.538, 4.44, -2.836], [3.076, 1.776, -2.836], [-1.538, 4.44, -2.836], [0.0, 1.776, -2.836], [0.0, 0.0, -2.205], [-1.538, 2.664, -2.205], [3.076, 0.0, -2.205], [1.538, 2.664, -2.205], [0.0, 0.0, -0.312], [-1.538, 2.664, -0.312], [3.076, 0.0, -0.312], [1.538, 2.664, -0.312], [1.538, 4.44, 0.312], [3.076, 1.776, 0.312], [-1.538, 4.44, 0.312], [0.0, 1.776, 0.312], [1.538, 4.44, 2.199], [3.076, 1.776, 2.199], [-1.538, 4.44, 2.199], [0.0, 1.776, 2.199], [0.0, 3.552, 2.83], [1.538, 0.888, 2.83], [3.076, 3.552, 2.83], [4.614, 0.888, 2.83], [0.002, 3.549, 4.723], [1.541, 0.886, 4.727], [3.076, 3.556, 4.726], [4.613, 0.89, 4.723], [1.535, 4.443, 5.343], [3.077, 1.781, 5.345], [-1.532, 4.436, 5.347], [0.001, 1.772, 5.342], [0.005, 1.764, 7.229], [1.529, 4.448, 7.232], [3.077, 1.792, 7.234], [-1.525, 4.431, 7.24], [3.083, 5.311, 7.85], [1.529, 2.672, 7.854], [3.072, 0.027, 7.866], [-1.522, 2.65, 7.873], [3.096, 5.282, 9.736], [1.514, 2.693, 9.742], [3.066, 0.07, 9.772], [-1.495, 2.636, 9.787], [1.515, 4.475, 10.357], [-1.498, 4.421, 10.374], [0.049, 1.709, 10.401], [3.059, 1.869, 10.424], [1.395, 4.603, 12.685], [-1.304, 4.318, 12.712], [0.47, 1.083, 12.715], [2.781, 2.571, 12.763], [0.231, 2.817, 14.845], [3.028, 0.774, 14.856], [3.09, 4.636, 14.908], [1.095, 4.525, 16.917], [4.925, 1.428, 16.886], [1.088, 0.973, 16.899], [2.628, 2.735, 16.925], [-1.211, 4.072, 16.935], [3.057, 0.814, 18.981], [0.238, 2.742, 18.981], [3.061, 4.664, 18.981], [1.095, 4.515, 21.072], [4.936, 1.412, 21.074], [1.098, 0.966, 21.074], [2.646, 2.738, 21.075], [-1.211, 4.072, 21.079], [3.058, 0.818, 23.172], [0.234, 2.74, 23.17], [3.067, 4.666, 23.167]]}}], "notes_on_the_results": {"notes": ["the chemical potentials given are in the middle of the range that the two crystals allow; the search could add or remove atoms at those, as if from a reservoir, and the interface energy includes what that gained; had the two crystals been their only source, with pure elements left over, the same cells would give about 1.4 J/m², or less if those elements reacted in turn"]}, "run_times": ["structure search with the learned potential PET-MAD (103 atoms): 491 s on 16 vCPUs (AMD EPYC).", "r²SCAN relaxation in our DFT code (103 atoms): 267 s on 16 vCPUs (Intel Xeon).", "r²SCAN single point in our DFT code (103 atoms): 193 s on 16 vCPUs (AMD EPYC)."]}